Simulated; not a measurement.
{"formula": "NaMgAl(SO4)3", "space_group": "R3c", "property": "effective masses", "method": {"name": "r²SCAN without spin–orbit coupling or phonons, as the bare bands' conductivity masses, averaged over each edge's carriers at 300 K", "program": "The DFT code and BoltzTraP2 26.3.1", "known_error": "In our tests against HSE06 with spin–orbit coupling, r²SCAN's mean masses were 8% off for the electrons of 12 semiconductors and 13% off for the holes of nine, which were mostly too light."}, "notes": ["A carrier's mass is the harmonic mean over directions.", "The distance to the next band is the least at one k-point, among the states within 0.1 eV of the edge.", "The remaining notes are on the crystal's structure and ground state.", "The gap in r²SCAN is typically 20 to 30% too narrow, by our tests."], "structure": {"cell": {"a": 8.401, "c": 21.506}, "sites": [["Na", "6a", 0, 0, 0.0008], ["Mg", "6a", 0, 0, 0.143], ["Al", "6a", 0, 0, 0.3513], ["S", "18b", 0.0488, 0.37, 0.4145], ["O", "18b", 0.0108, 0.202, 0.6922], ["O", "18b", 0.0429, 0.19, 0.4108], ["O", "18b", 0.1428, 0.472, 0.7527], ["O", "18b", 0.1581, 0.4613, 0.4713]], "relaxed_in": "r²SCAN", "starting_structure": "a calculated one from the Materials Project"}, "values": {"electron_mass_mₑ": 0.54, "electron_masses_by_direction_mₑ": {"in the ab plane": 0.53, "along c": 0.56}, "electron_density_of_states_mass_mₑ": 0.53, "effective_density_of_conduction_states_at_300_K_per_cm3": 9.7e+18, "conduction_bottom_at": "Γ", "distance_to_the_next_conduction_band_eV": 1.28, "hole_mass_mₑ": 2.6, "hole_masses_by_direction_mₑ": {"in the ab plane": 1.9, "along c": 7.5}, "hole_density_of_states_mass_mₑ": 2.8, "effective_density_of_valence_states_at_300_K_per_cm3": 1.2e+20, "valence_top_at": "Γ", "distance_to_the_next_valence_band_eV": 0.03}, "ground_state": {"method": "r²SCAN", "program": "dft", "energy_above_hull_meV_per_atom": 8, "magnetic_order": "none"}, "run_times": {"this_property": ["r²SCAN single point with band energies, 5 runs (36 atoms, 3×3×3 k-mesh): from 7 s (bands at 19 k-points) to 2.4 min (bands at 320 k-points) on 16 vCPUs, summing to 6.7 min.", "BoltzTraP2, band interpolation and Boltzmann transport (36 atoms, 7 bands, 194 irreducible k-points): 4 s on 4 vCPUs (AMD EPYC).", "Together these used 1.8 vCPU-hours."]}}